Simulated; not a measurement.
{"formula": "NaCd2OsO6", "space_group": "P2_1/c", "property": "Bader charges", "method": {"name": "r²SCAN, with Bader's analysis of the density", "program": "our DFT code", "known_error": "In our tests on over 100 crystals, our DFT code's and VASP's mean charges of an element differed by 0.01 e in the median, and by about 0.3 e at most, in perchlorates, where our DFT code's match a calculation with all the electrons."}, "notes": ["Sites are numbered by element in the order of the structure's list, and are given only where an element's atoms differ by 0.05 e or more.", "A Bader charge is not an oxidation state: in a salt it's usually smaller, and in an alloy it also counts how the atoms share the space.", "Our own script averages the atoms' charges, and gives any maximum of the density on a bond between two like atoms of a non-metal or metalloid to those atoms.", "The values leave out spin–orbit coupling.", "The remaining notes are on the crystal's structure and ground state.", "The magnetic orders were compared without spin–orbit coupling, which is strong on Os, and can change which is lowest.", "r²SCAN can choose the wrong magnetic order, or give one to a crystal that really has none."], "caution": "The crystal's structure or ground state is in some doubt; see the notes after the results.", "values": {"mean_charges_e": {"Na": 0.88, "Cd": 1.36, "Os": 2.78, "O": -1.06}, "charges_of_unlike_sites_e": {"O1": -1.1, "O2": -1.07, "O3": -1.02}, "mean_basin_volumes_Å3": {"Na": 7.8, "Cd": 14.8, "Os": 9.2, "O": 13.0}}, "structure": {"cell": {"a": 5.546, "b": 5.585, "c": 9.768, "beta": 124.67}, "sites": [["Na", "2a", 0, 0, 0], ["Cd", "4e", 0.23, 0.0422, 0.7346], ["Os", "2d", 0.5, 0, 0.5], ["O", "4e", 0.1723, 0.0803, 0.2792], ["O", "4e", 0.2451, 0.6553, 0.0413], ["O", "4e", 0.443, 0.2188, 0.0763]], "relaxed_in": "r²SCAN", "starting_structure": "a calculated one from the Alexandria database"}, "ground_state": {"method": "r²SCAN", "program": "our DFT code", "energy_above_hull_meV_per_atom": 39, "magnetic_order": "antiferromagnetic"}, "notes_on_the_results": {"notes": ["The remaining notes are on the crystal's structure and ground state.", "The ground state's band edges weren't searched for again with spin–orbit coupling, so its gap with that may be too wide.", "Without a U, the gap in r²SCAN of a compound with moments on an open d shell can be several times too narrow."]}, "run_times": {"this_property": ["Our DFT code, r²SCAN single point with Bader charges (40 atoms, 180 k-points, spin-polarised): 2.3 min on 16 vCPUs (Intel Xeon)."]}}